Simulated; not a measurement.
{"step": "Ir(Me-amd)* + H* → Ir* + HMe-amd*", "abbreviations": {"HMe-amd": "N,N'-dimethylacetamidine, C4H10N2", "Me-amd": "N,N'-dimethylacetamidinate, C4H9N2"}, "face": "IrSi(011)", "about": "Part of a network of reactions for the thermal atomic layer deposition of IrSi on itself. The slab was cut from the crystal at rev-vdW-DF2's lattice (a = 5.556, b = 3.295, c = 6.265 Å), and is 7.4 Å thick, with its lowest 50% of atoms held and Si outermost. In rev-vdW-DF2 it had the lowest surface energy, by only 1 to 3%, of 38 endings of 9 low-index faces that aren't polar, each in its smallest cell, at chemical potentials midway between those of the film's equilibria with its two neighbouring solids. In rev-vdW-DF2's tests of this slab with Cl, CO and an adatom, a finer k-mesh than the energies' moved an energy of adsorption by up to 0.03 eV (1.6%), and more held layers by 0.07 eV (4.1%), where the percentages are of those energies' mean size.", "method": "Plane-wave PAW DFT in our DFT code. rev-vdW-DF2 made the structures and vibrations, from starts that learned potentials proposed, and r²SCAN+rVV10, optB88-vdW and RPBE are single points on those structures. optB88-vdW is close kin to rev-vdW-DF2, so their agreement shows little, and RPBE has no dispersion, so it binds large fragments too weakly. A star marks what is adsorbed. Each fragment is alone in its cell on a clean face, where a film that grows is crowded and rough. Energies are electronic, with no zero-point energy unless they say so. The slab is Ir48Si48, with its lowest 48 atoms held, in a cell of 1.57 nm² by 25 Å, with a dipole correction. Its k-mesh is 2×2 shifted for structures and 2×2 shifted for energies, which are extrapolated from a Gaussian smearing of 0.2 eV. Each energy had a search for lower electronic states. rev-vdW-DF2's also tested for a magnet, and the other methods have spin only where it found one. Wavenumbers are with the slab held still, so by the reduced mass the stretch of a bond to one of its atoms is too low, by up to about half where that atom is much the lighter. Reactants and products are each at their lowest found, and apart, from runs that aren't among those timed here. Atoms count as bonded within 1.22 times the sum of their covalent radii plus 0.1 Å, and hollows of different stacking aren't told apart.", "search": "The learned potential PET-MAD began 64 scans, and refined the lowest, which it also tried at 24 other places. Another learned potential climbed from 32 copies of the lowest tops. DFT tried 1 of the lowest paths, and a lower one may exist. Moves between sites and conformers are taken to be faster than the step. One calculator jumped between all these structures, which is the likely cause of any warning on its trajectory's energy.", "known_errors": ["Against 15 barriers of small molecules on Ru, Rh, Ir and NiAl, derived from measurements (three are those of functionals that match molecular beams, one of them RPBE), the mean absolute error was 0.41 eV (46% of the mean size) in rev-vdW-DF2, 0.50 (55%) in r²SCAN+rVV10, 0.35 (39%) in optB88-vdW and 0.16 (18%) in RPBE. On average rev-vdW-DF2 put the 7 from the gas 0.56 eV (77%) too low, the 5 splittings on the surface 0.29 eV (31%) too low and the 3 recombinations 0.28 eV (22%) too high. In rev-vdW-DF2, 29 differences between them of over 0.2 eV (0.87 on average) were 58% off, and 86% had the right sign. So rev-vdW-DF2 missed our pass mark (0.2 eV and 25%, with differences under 50% off and 85% right in sign). RPBE met it. Trends between faces are barely tested. No measured case had a halogen, a precursor or a large ligand, or was on Mo or a silicide.", "In all 26 whole reactions that were checked against tabulated enthalpies (of metal halides, carbonyls and RuO₄), all four methods put the way from the gaseous precursor to the film too far uphill, by a mean 1.6 to 1.9 eV a molecule (47% to 57% of the mean size). Their spread doesn't show this error, and how it's shared among the steps is unknown.", "A random 162 steps were searched again on PET-MAD alone, about three times as hard and from another seed. In rev-vdW-DF2 its top was over 0.1 eV lower (about 14% of a typical barrier) in 24, and that much higher in 11. Only 10 of the lower ones were converged saddles that lead to the products, and those were at most 0.5 eV lower.", "As a test of the program alone, VASP made r²SCAN+rVV10 single points on the same structures for 1099 steps of smaller fragments without spin. Its barriers differed from our DFT code's by a mean 0.004 eV (0.6% of their mean size), and by at most 0.03."], "outcome": "The top is a saddle that was converged on DFT's forces, with a negative curvature along its mode. DFT relaxations from its two sides gave the structures before and after it. Those could stop at 0.05 eV/Å, so either may be a shelf and no true minimum. It's the highest point of a path of several stages, not all of which DFT followed.", "top_above_the_reactants_eV": {"rev-vdW-DF2": 1.06, "r²SCAN+rVV10": 1.28, "optB88-vdW": 1.0, "RPBE": 1.05, "range": "0.28 eV, 26% of their mean size (0.28 eV without RPBE)"}, "reaction_energy_eV": {"rev-vdW-DF2": 0.59, "r²SCAN+rVV10": 0.8, "optB88-vdW": 0.49, "RPBE": 0.36, "range": "0.44 eV, 79% of their mean size (0.31 eV without RPBE)", "signs": "agree"}, "rates": {"about": "By transition-state theory, at kT/h over the highest in free energy of the top and the two sides, with no tunnelling, diffusion or count of equivalent paths. Where two fragments meet, a constant is per site, and is to be multiplied by both coverages. The adsorbate's atoms vibrate harmonically on a rigid slab, with imaginary modes and those under 50 cm⁻¹ raised to that, which understates the entropy of what is loosely bound.", "°C": [200, 300, 400], "forward": {"rev-vdW-DF2_zero_point_change_to_the_top_eV": -0.06, "rev-vdW-DF2_prefactor_over_the_top_at_300_°C_per_s": "4.0e+12", "log10_rate_constant_per_s": {"rev-vdW-DF2": [1.9, 3.8, 5.2], "r²SCAN+rVV10": [-0.4, 1.9, 3.5], "optB88-vdW": [2.6, 4.4, 5.6], "RPBE": [2.1, 3.9, 5.2], "range": [3.0, 2.5, 2.1], "range_without_RPBE": [3.0, 2.5, 2.1]}}, "backward": {"rev-vdW-DF2_zero_point_change_to_the_top_eV": -0.18, "rev-vdW-DF2_prefactor_over_the_top_at_300_°C_per_s": "6.9e+11", "log10_rate_constant_per_s": {"rev-vdW-DF2": [8.7, 9.3, 9.7], "r²SCAN+rVV10": [8.6, 9.2, 9.6], "optB88-vdW": [8.3, 8.9, 9.4], "RPBE": [6.3, 7.3, 8.0], "range": [2.4, 2.0, 1.7], "range_without_RPBE": [0.4, 0.4, 0.3]}}}, "in_rev-vdW-DF2": {"apart": {"Ir(Me-amd)*": "Ir to 4 Ir and 2 Si; N to 1 Si", "H*": "H to 1 Ir", "Ir*": "Ir to 4 Ir and 2 Si", "HMe-amd*": "N to 1 Si"}, "along_the_path": {"before": {"eV_against_the_top_on_the_structures_mesh": -1.2, "parting_Ir1–N12_Å": 2.12, "forming_N12–H17_Å": 2.58, "bonded": "Ir to 4 Ir and 2 Si; N to 1 Si"}, "top": {"eV_against_the_top_on_the_structures_mesh": 0.0, "parting_Ir1–N12_Å": 2.23, "forming_N12–H17_Å": 1.39, "bonded": "Ir to 4 Ir and 2 Si; N to 1 Si; H to 1 Ir"}, "after": {"eV_against_the_top_on_the_structures_mesh": -0.25, "parting_Ir1–N12_Å": 2.44, "forming_N12–H17_Å": 1.06, "bonded": "Ir to 4 Ir and 2 Si; N to 1 Si"}}, "at_the_top": {"bonds_to_the_slab_Å": {"Ir1–Si(s)": [2.27, 2.38], "Ir1–Ir(s)": [2.66, 2.68, 2.69, 2.83], "N6–Si(s)": [1.87], "H17–Ir(s)": [1.77]}, "own_bonds_Å": {"C2–N6": 1.47, "N6–C7": 1.33, "C7–C8": 1.5, "Ir1–N12": 2.23, "C7–N12": 1.37, "N12–C13": 1.47}, "bader_charge_e": -0.98, "bader_charges_e": {"Ir1": -0.68, "C2": 0.31, "N6": -1.36, "C7": 0.98, "C8": 0.02, "N12": -1.04, "C13": 0.31}, "work_function_eV": {"clean": 4.95, "with_it": 3.75}, "d_band_centre_of_the_bonded_atoms_when_clean_eV": -2.11, "largest_move_of_a_slab_atom_Å": 0.54, "wavenumbers_cm-1": "888i 55 81 91 115 133 143 151 159 179 222 241 242 272 329 374 404 509 556 618 802 916 978 999 1016 1036 1083 1102 1118 1144 1150 1333 1353 1381 1410 1412 1430 1433 1442 1445 1456 1493 2923 2930 2944 2994 2997 2998 3009 3022 3070", "structure_Å": "Ir1 0.00 0.00 0.72; C2 4.17 -2.06 2.72; H3 4.13 -2.92 3.41; H4 4.92 -2.27 1.94; H5 4.49 -1.16 3.26; N6 2.87 -1.85 2.05; C7 1.77 -1.71 2.80; C8 1.89 -1.77 4.30; H9 2.78 -1.23 4.63; H10 2.00 -2.82 4.64; H11 1.01 -1.34 4.79; N12 0.53 -1.53 2.25; C13 -0.64 -1.94 3.04; H14 -0.44 -2.82 3.67; H15 -1.01 -1.11 3.67; H16 -1.44 -2.19 2.33; H17 0.57 -2.22 1.03; Si(s) 0.05 -0.11 -1.66; Ir(s) 0.72 -2.33 -0.73; Ir(s) 0.29 2.22 -0.72; Ir(s) 2.33 0.32 -0.58; Ir(s) -1.89 -1.37 -0.61; Si(s) -1.92 1.18 0.45; Si(s) 2.98 -1.91 0.19"}}, "notes_on_the_results": {"doubts": ["The minimum just before the top, with the reactants side by side, lies 0.17 eV below them apart, so the barrier from there is that much higher."]}, "run_times": ["a search for a fragment's poses with the learned potential PET-MAD (112 atoms): 1,417 s on 16 vCPUs (Intel Xeon).", "a search for a step's saddles with the learned potential PET-MAD (113 atoms): 4,747 s on 16 vCPUs (AMD EPYC).", "rev-vdW-DF2 search for a saddle and its ends in our DFT code, with the learned potential PET-MAD choosing the steps (113 atoms): 782 s on 16 vCPUs (AMD EPYC).", "rev-vdW-DF2 relaxation of a slab in our DFT code (96 atoms): 55 s on 16 vCPUs (AMD EPYC).", "rev-vdW-DF2 single point on a slab in our DFT code, with a search for lower electronic states, 3 runs (96 to 113 atoms): 29 to 340 s each on 16 vCPUs (AMD EPYC).", "r²SCAN+rVV10 single point on a slab in our DFT code, with a search for lower electronic states, 2 runs (96 to 113 atoms): 116 to 180 s each on 16 vCPUs (AMD EPYC).", "optB88-vdW single point on a slab in our DFT code, with a search for lower electronic states, 2 runs (96 to 113 atoms): 31 to 74 s each on 16 vCPUs (AMD EPYC, Intel Xeon).", "RPBE single point on a slab in our DFT code, with a search for lower electronic states, 2 runs (96 to 113 atoms): 21 to 28 s each on 16 vCPUs (AMD EPYC).", "searches for saddles and their ends with a learned potential, and not DFT (113 atoms): 10 s on one shared H100.", "rev-vdW-DF2 force constants of an adsorbate by finite differences in our DFT code, 3 runs (113 atoms): 792 to 1,511 s each on 16 vCPUs (AMD EPYC, Intel Xeon)."]}